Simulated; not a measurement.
{"formula": "SrAu2Zn4", "space_group": "P4_2/mnm", "property": "relaxed structure and formation energy", "method": {"name": "r²SCAN", "program": "our DFT code", "known_error": "On alloys and other crystals with few anions or none in our tests, it missed measured formation enthalpies by 0.05 eV per atom and volumes by 1.5% on average. Its competing phases and elements may have used any of our builds. Put on one zero, their energies agreed within 0.13 meV per atom in nine of ten, but about one magnetic run in fifty ended in another state."}, "notes": ["A learned potential took the relaxation's first steps, and DFT finished it. No distortion of lower symmetry was looked for, except any that an order of spins or orbitals brings, so the crystal may be unstable against one.", "The values with spin–orbit coupling rest on a further run, with no atom moved. All the others leave it out. In our tests on six compounds, our DFT code and VASP differed by 0.01 eV per atom on average in the coupling's effect on the formation energy.", "The hull is built from a list of measured and predicted phases of these elements, in the same method. Most of those were relaxed by a learned potential and then loosely by DFT, which in a few left the potential's cell as it was.", "In our tests the cohesive energies of 22 transition metals missed by 0.4 eV per atom on average, and a compound carries its elements' errors in proportion.", "The states at the Fermi level are averaged over about 0.1 eV.", "The formation energy is relative to fcc Sr (ferromagnetic in r²SCAN, unlike the real metal; the moments lower that metal by about 8 meV per Sr atom), fcc Au and hcp Zn.", "Our list of phases has no other structure of this formula, so none was compared."], "structure": {"cell": {"a": 7.834, "c": 4.264}, "sites": [["Sr", "2a", 0, 0, 0], ["Au", "4f", 0.2826, 0.2826, 0], ["Zn", "8i", 0.1469, 0.5902, 0]], "relaxed_in": "r²SCAN", "before_relaxation": {"source": "a calculated one from the Alexandria database", "space_group": "P4_2/mnm", "cell": {"a": 8.102, "c": 4.166}, "sites": [["Sr", "2a", 0, 0, 0], ["Au", "4f", 0.2835, 0.2835, 0], ["Zn", "8i", 0.1468, 0.5855, 0]]}}, "values": {"formation_energy_eV_per_atom": -0.427, "energy_above_hull_meV_per_atom": 8, "cohesive_energy_eV_per_atom": 2.5, "band_gap_eV": 0.0, "states_at_fermi_level_per_eV_per_atom": 0.33, "unenhanced_sommerfeld_coefficient_mJ_per_K2_per_mol_of_atoms": 0.77, "density_g_per_cm3": 9.43, "volume_Å3_per_atom": 18.69, "magnetic_order": "none", "formation_energy_with_spin_orbit_eV_per_atom": -0.438, "band_gap_with_spin_orbit_eV": 0.0, "states_at_fermi_level_with_spin_orbit_per_eV_per_atom": 0.34, "dimensions_of_bonding": 3, "is_polar": false, "nearest_neighbours_Å": {"Au–Zn": 2.63, "Sr–Au": 3.13}, "neighbours": {"Sr": "6 Au (2 at 3.13 and 4 at 3.22 Å) and 12 Zn (4 at 3.41 and 8 at 3.56 Å)", "Au": "6 Zn (2 at 2.63 and 4 at 2.67 Å) and 3 Sr (1 at 3.13 and 2 at 3.22 Å)", "Zn": "3 Au (1 at 2.63 and 2 at 2.67 Å), 6 Zn (1 at 2.70, 4 at 2.86 and 1 at 2.91 Å) and 3 Sr (1 at 3.41 and 2 at 3.56 Å) [1 more Au at 3.51 Å]"}, "lowest_mixture_of_other_formulas": [{"formula": "SrAu2Zn2", "space_group": "I4/mmm", "share_of_atoms": 0.553, "formation_energy_eV_per_atom": -0.558, "structure_is_from": "OQMD"}, {"formula": "SrAu4Zn9", "space_group": "I4/mcm", "share_of_atoms": 0.225, "formation_energy_eV_per_atom": -0.346, "structure_is_by_analogy": true}, {"formula": "Sr4Zn51", "space_group": "R-3", "share_of_atoms": 0.221, "formation_energy_eV_per_atom": -0.219, "structure_is_from": "the Materials Project"}], "energy_above_that_mixture_meV_per_atom": 8}, "notes_on_the_results": {"notes": ["The relaxed crystal is itself among the listed phases, one from Alexandria.", "No lower state came from starting with parallel spins."]}, "run_times": {"relaxation_and_ground_state": ["The learned potential PET-MAD, first guess at the structure, which DFT may not use (14 atoms): 12 s on 4 vCPUs (Intel Xeon).", "Our DFT code, r²SCAN single point, 5 runs (14 atoms): from 12 s (128 k-points, light settings) to 24 s (350 k-points) on 4 vCPUs (AMD EPYC), summing to 87 s.", "Our DFT code, r²SCAN relaxation (14 atoms, 160 k-points, 5 steps): 10 s on 16 vCPUs (AMD EPYC).", "Our DFT code, r²SCAN single point with band energies (14 atoms, 225 k-points, bands at 108 k-points): 16 s on 16 vCPUs (AMD EPYC).", "Our DFT code, r²SCAN single point with density of states (14 atoms, 108 k-points, 864-point k-mesh for the density of states): 17 s on 16 vCPUs (AMD EPYC).", "Our DFT code, r²SCAN+SOC single point with density of states (14 atoms, 108 k-points, 864-point k-mesh for the density of states): 45 s on 16 vCPUs (AMD EPYC).", "Together these used 30 vCPU-minutes."]}}